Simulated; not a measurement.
{"formula": "Be3Al2Si6O18", "space_group": "P6/mcc", "property": "relaxed structure and ground state", "method": {"name": "optB86b-vdW", "program": "VASP 6.6.1", "in_general": "The crystal is relaxed with density functional theory in VASP, a plane-wave PAW code, using optB86b-vdW, a nonlocal van der Waals functional, with spin. DFT starts from a learned potential's guess (PET-MAD or PET-OMat) where that lies near the starting structure, and from the starting structure too where the guess goes far. A few collinear magnetic orders are tried wherever a moment survives, and the relaxation keeps the starting symmetry unless such an order lowers it. All this is at 0 K, for perfectly ordered crystals, without zero-point energy, spin–orbit coupling or a Hubbard U. VASP gives the energies, forces and stresses, and our own optimiser moves the atoms and the cell, with the stress corrected for the finite cutoff."}, "structure": {"cell": {"a": 9.279, "c": 9.253}, "sites": [["Be", "6f", 0.5, 0, 0.25], ["Al", "4c", "1/3", "2/3", 0.25], ["Si", "12l", 0.1158, 0.3881, 0], ["O", "12l", 0.0736, 0.7636, 0], ["O", "24m", 0.1453, 0.4992, 0.1457]], "relaxed_in": "optB86b-vdW", "starting_structure": "a measured one from the Crystallography Open Database", "before_relaxation": {"space_group": "P6/mcc", "cell": {"a": 9.208, "c": 9.188}, "sites": [["Be", "6f", 0.5, 0, 0.25], ["Al", "4c", "1/3", "2/3", 0.25], ["Si", "12l", 0.1159, 0.3876, 0], ["O", "12l", 0.0734, 0.7631, 0], ["O", "24m", 0.1456, 0.4985, 0.1453]]}}, "values": {"volume_Å3_per_atom": 11.9, "density_g_per_cm3": 2.59, "formation_energy_eV_per_atom": -2.953, "band_gap_eV": 5.19, "least_direct_gap_eV": 5.26, "magnetic_order": "none"}, "measured": ["Measured at an unlisted temperature: a = 9.208 Å and c = 9.188 Å (Hazen et al., American Mineralogist 71, 977, 1986; COD 9001018). The relaxed volume is 2.3% larger. In the measured cell, the relaxed fractional coordinates put every atom within 0.01 Å of its measured place."], "notes_on_the_results": {"notes": ["Relaxed Be₃Al₂Si₆O₁₈: space group P6/mcc, 58 atoms in the primitive cell, 11.90 Å³ per atom, 2.59 g/cm³", "Neighbours: Be has 4 O at 1.66 Å [BeO₄, with angles of 91, 109 and 132°]. Al has 6 O at 1.92 Å [AlO₆ octahedron, angles 76 to 97°]. Si has 4 O (2 at 1.61 and 2 at 1.64 Å) [SiO₄ tetrahedron]. O1 has 2 Si at 1.61 Å (168° apart). O2 has 1 Si at 1.64 Å, 1 Be at 1.66 Å and 1 Al at 1.92 Å. The shortest Be–Al distance is 2.68 Å, Be–Si 2.95 Å, Si–Si 3.20 Å and Al–Si 3.30 Å.", "Formation energy: −2.953 eV per atom, from hcp Be (space group P6_3/mmc), fcc Al (space group Fm-3m), Si (space group Fd-3m) and O₂ molecules.", "Magnetism: no moments survive from a start with parallel spins.", "Band gap (optB86b-vdW): 5.19 eV, indirect, from K to Γ. The least direct gap is 5.26 eV, at Γ."]}, "run_times": {"this_calculation": ["The learned potential PET-MAD, first guess at the structure, which DFT may not use (58 atoms): 14 s on 4 vCPUs (Intel Xeon).", "VASP, optB86b-vdW single point, 2 runs (58 atoms): 3.6 min (2×2×2 k-mesh, spin-polarised, light settings) and 6.6 min (4×4×4 k-mesh) on 32 vCPUs.", "The learned potential PET-OMat, finite-difference Hessian to precondition DFT's relaxation (58 atoms): 15 s on 4 vCPUs (AMD EPYC).", "VASP, optB86b-vdW relaxation (58 atoms, 2×2×2 k-mesh, 3 steps): 5.3 min on 32 vCPUs (Intel Xeon).", "VASP, optB86b-vdW single point with band energies (58 atoms, 3×3×3 k-mesh, bands at 66 k-points): 34 min on 32 vCPUs (Intel Xeon).", "Together these used 27 vCPU-hours."]}}